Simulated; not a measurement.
{"formula": "Y2MgTe4", "space_group": "C2/m", "property": "refractive index and optical absorption", "method": {"name": "r²SCAN+rVV10 by independent particles, moved to HSE06's gap, without excitons, local fields, phonons or spin–orbit coupling", "program": "dft", "known_error": "In our tests on 54 crystals with direct gaps over 1.2 eV, it missed the refractive index measured below the gap by 3% on average, while Abbe numbers were about a quarter too high, and absorption near the edge was often only half the measured."}, "notes": ["If p, d or f levels of Te form a band edge, spin–orbit coupling mixes them, which can brighten a weak or forbidden transition, though not one that parity forbids, and can shrink the spread between polarisations.", "The onsets share the error of HSE06's gap. In our tests on 150 semiconductors to which it gave 1 to 4 eV, HSE06 missed the measured gap by 0.3 eV on average, and was up to about 1 eV too narrow in ionic ones.", "The remaining notes are on the crystal's structure and ground state.", "The gap in r²SCAN+rVV10 is typically 20 to 30% too narrow, by our tests.", "With spin–orbit coupling a gap in r²SCAN+rVV10 is usually too narrow, so it needn't be nearer the real one than the gap without."], "caution": "Some of these results are doubtful; see the notes after them.", "values": {"refractive_index_at_long_wavelengths": 2.83, "electronic_permittivity": 8.02, "refractive_index_at_589_nm": 3.32, "refractive_index_at_589_nm_by_polarisation": {"at 13° from a": 3.17, "at 15° from c": 3.37, "along b": 3.41}, "birefringence_at_long_wavelengths": 0.104, "birefringence_at_589_nm": 0.239, "abbe_number": null, "onset_of_direct_absorption_at_1_per_μm_eV": 2.5, "onset_above_band_gap_eV": 0.96, "onset_of_direct_absorption_at_10_per_μm_eV": 2.59, "direct_absorption_at_589_nm_per_μm": 0.49, "efficiency_of_an_ideal_solar_cell_0.5_μm_thick_by_direct_absorption_percent": 12.3}, "structure": {"cell": {"a": 15.713, "b": 4.3, "c": 7.508, "beta": 118.04}, "sites": [["Y", "4i", 0.2622, 0, 0.2751], ["Mg", "2a", 0, 0, 0], ["Te", "4i", 0.1145, 0, 0.4374], ["Te", "4i", 0.3733, 0, 0.0292]], "relaxed_in": "r²SCAN+rVV10", "starting_structure": "a calculated one from the Alexandria database"}, "ground_state": {"method": "r²SCAN+rVV10", "program": "dft", "energy_above_hull_meV_per_atom": 14, "magnetic_order": "none"}, "notes_on_the_results": {"notes": ["Every transition is moved up by 0.34 eV, which makes the least direct gap 1.69 eV, as in HSE06. The band gap in HSE06 is 1.54 eV, and without phonons nothing is absorbed between the two.", "The transition across r²SCAN+rVV10's least direct gap, at Γ, is forbidden or nearly so: its Kane energy 2|p|²/m is under 0.01 eV. The first transition at that point whose mean Kane energy is 1 eV or more lies 0.88 eV higher.", "Direct absorption that is under 1 per μm, but can still matter in a thick piece, begins at the least direct gap of 1.69 eV.", "Some polarisation reaches 1 per μm at 2.34 eV, and at 2.55 eV all of them do, a spread of 0.21 eV. The first polarisation lies nearly perpendicular to the ab plane and the last at 3° from a, 83° apart.", "Up to 9 eV, the mean ε₂, smoothed by 0.1 eV, has peaks of 12 at 3.0 eV and 11 at 5.6 eV.", "Light of 589 nm lies above the direct gap, so the index there is the real part of a complex one, which we haven't tested and which can change fast with the wavelength. The mean index rises by 1.0360 from 656 to 486 nm, for an Abbe number of 2.2, which doesn't count, since the crystal absorbs at or near those wavelengths.", "Sunlight (AM1.5G) offers 27.5 mA/cm² above the band gap of 1.54 eV, of which a film 500 nm thick on a mirror, with no reflection at its front, absorbs 11.0 by direct transitions. With only the radiative loss of a perfect absorber with that gap, a film's efficiency would be 12.3%.", "Spin–orbit coupling, which is left out, narrows the least direct gap by 0.29 eV, and may move the onsets by as much. The absorption at 589 nm could then be much stronger."]}, "run_times": {"this_property": ["HSE06 single point with band energies (7 atoms, 80 k-points, bands at 4 k-points): 22 s on 16 vCPUs (AMD EPYC).", "r²SCAN+rVV10 single point with independent-particle optics (7 atoms, 80 k-points, 98 bands, k·p interpolation between the k-points): 47 s on 4 vCPUs (AMD EPYC).", "r²SCAN+rVV10 single point with independent-particle optics (7 atoms, 80 k-points, 1 k-point for the optics, 22 empty bands): 23 s on 4 vCPUs (AMD EPYC).", "Together these used 11 vCPU-minutes."]}}